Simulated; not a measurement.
{"formula": "Rb2MgNp3O12", "space_group": "R-3m", "property": "band gap", "method": {"name": "HSE06, without phonons or spin–orbit coupling", "program": "dft", "known_error": "We have no test on such magnets, and in our tests on four magnetic dioxides of actinides HSE06 missed the measured gap by 0.3 eV on average."}, "notes": ["HSE06 with spin–orbit coupling isn't set up here for magnets.", "Spin–orbit coupling, which is left out, splits a partly filled f shell, and may change this gap markedly.", "Coordinates of k are in the reciprocal axes of the conventional cell.", "The remaining notes are on the crystal's structure and ground state.", "A partly filled 5f shell has several states in r²SCAN, and a calculation can end in one that is up to 0.1 eV per atom above the lowest, with another gap and another ranking of the magnetic orders.", "The ground state's moments on neptunium are the spins alone, without the orbital moments that spin–orbit coupling brings. The real moments on neptunium, and their order, may be quite different, or they may vanish.", "r²SCAN puts the filled 5f levels of neptunium too high and the empty ones too low, so the real gap may be much wider than r²SCAN's, as it was by 1.5 to 2 eV in our tests of three dioxides.", "The ground state's two gaps alone don't show whether spin–orbit coupling has inverted the bands.", "r²SCAN can choose the wrong magnetic order, or give one to a crystal that really has none."], "caution": "The crystal's structure or ground state is in some doubt; see the notes after the results.", "values": {"band_gap_eV": 2.88, "gap_type": "direct", "valence_top_at": "Γ", "conduction_bottom_at": "Γ", "least_direct_gap_eV": 2.88, "band_gap_with_spin_orbit_eV": null}, "structure": {"cell": {"a": 7.87, "c": 17.439}, "sites": [["Rb", "6c", 0, 0, 0.3738], ["Mg", "3a", 0, 0, 0], ["Np", "9d", 0.5, 0, 0.5], ["O", "18h", 0.126, 0.874, 0.9349], ["O", "18h", 0.1293, 0.8707, 0.1934]], "relaxed_in": "r²SCAN", "starting_structure": "a calculated one from the Alexandria database"}, "ground_state": {"method": "r²SCAN", "program": "dft", "energy_above_hull_meV_per_atom": 44, "band_gap_eV": 0.59, "band_gap_with_spin_orbit_eV": 0.38, "magnetic_order": "ferromagnetic", "kind_of_order_is_decided_in_this_method": false}, "notes_on_the_results": {"notes": ["Both edges belong to the minority spin.", "The conduction bands are as low at the zone-boundary point k = (0, 0, 1.5), to within 0.01 eV.", "The remaining notes are on the crystal's structure and ground state.", "The magnetic order is undecided, since the lowest states are too close to rank with confidence.", "In its magnetic order, a distortion strains the crystal by up to 0.8% and shifts atoms by up to 0.10 Å, which is averaged out in the structure that is given."]}, "run_times": {"this_property": ["HSE06 single point with band energies, 2 runs (18 atoms, 3×3×3 k-mesh, bands at 6 k-points, spin-polarised): 5.3 to 7.0 min each on 16 vCPUs (Intel Xeon).", "PBEsol+U single point, 2 runs (18 atoms, 2×2×2 k-mesh, spin-polarised): 20 to 28 s each on 4 vCPUs (Intel Xeon).", "PBEsol+U search for the lowest filling of the orbitals (18 atoms, 2×2×2 k-mesh, spin-polarised, light settings): 73 s on 4 vCPUs (Intel Xeon).", "Together these used 3.4 vCPU-hours."]}}